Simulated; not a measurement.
{"material": "amorphous Nb₀.₈Y₀.₂O₂.₃ on GaN", "family": "amorphous insulators on GaN and silicon carbide", "design": {"channel": "GaN", "host": "Nb", "guest": "Y", "share": 0.2, "nitrogen": 0}, "what": "one cell of amorphous Nb₀.₈Y₀.₂O₂.₃", "formula": "Nb24Y6O69", "method": "Quenched from the melt with the learned potential PET-MAD, which also gave the vibrations, and relaxed with its cell in r²SCAN (our DFT code). The gap with vibrations is from one snapshot, so its difference from the gap at rest is noisy. A gap is at Γ. It passes over one filled level for every 20 anions, and up to as many empty ones that are spread over fewer than ten atoms. Our DFT code is version 0.2.0, and VASP is version 6.6.1, in our patched build r10. PET-MAD gives forces in two ways, as the gradient of its energy and by a quicker direct prediction, which needn't agree with it. This cell was quenched with the gradient, and the glasses in the method's own check against measurements with the direct forces. The optical permittivity is from r²SCAN in VASP.", "check_against_measurements": {"summary": "Barriers for holes were compared with 18 photoemission values from three groups, mostly of simple oxides on GaN. A change of insulator within one group's values was 0.63 eV off, against 1.03 eV for predicting no change, but among the metal oxides alone it was hardly better than predicting no change. Barriers for electrons failed the same check (1.6 eV off, no better than no change), and oxynitrides, the interface's own dipole and the other properties are unchecked.", "properties": {"barrier for holes": {"bar": "missed, with an error in a change of 0.63 eV, where 0.5 was allowed and predicting no change gives 1.03", "least_change_taken_as_resolved": "0.65 eV"}}, "failed": {"barrier for electrons": "an error in a change of 1.63 eV, against a bar of 0.50 and 1.60 for predicting no change"}}, "known_limit": "Against 12 measured cases on GaN and SiC, ten of this method's conduction edges were within about 0.8 eV, as often high as low. MgO's was about 3 eV too low, and that of an oxide of Al and Ti 1.5 eV too high. So a change in the barrier for electrons between insulators was no better than predicting none.", "caveats": ["By our own rule, a cell is partly crystallised if its cations' strongest Bragg peak is over half a perfect crystal's. Glassy ones have 0.15 to 0.4 of it, and some lie between.", "The hybrid's gaps of these glasses can miss those of real films by about 2 eV either way. Silica's is 9.9 eV against a measured 8.9 (Afanas'ev and Stesmans, 2000), and MgO's barriers on GaN are 2.3 eV for holes and 0.1 for electrons, against a measured 1.2 and 2.8 (Supardan and colleagues, 2019)."], "quench_ps": 14.1, "partly_crystallised": false, "density_g_cm3": 4.023, "optical_permittivity_zz": 3.974, "gap_ev": {"r2scan": 3.549, "hse06": 4.57, "dielectric_dependent_pbe0": 5.349, "dielectric_dependent_pbe0_with_vibrations": 5.071}, "cations": {"Nb": {"anions_around": 5.167, "median_bond_angstrom": 1.925}, "Y": {"anions_around": 6.833, "median_bond_angstrom": 2.28}}, "largest_force_left_ev_angstrom": 0.042, "structure_from_learned_potential": {"lattice_angstrom": [[11.736, 0.0, 0.0], [0.0, 11.736, 0.0], [0.0, 0.0, 11.736]], "sites_fractional": [["O", 0.0771, 0.8205, 0.4508], ["Nb", 0.5058, 0.1966, 0.9485], ["Nb", 0.196, 0.0784, 0.6294], ["Nb", 0.9752, 0.4165, 0.2783], ["O", 0.7426, 0.9142, 0.0753], ["O", 0.4353, 0.5914, 0.585], ["O", 0.8566, 0.8359, 0.3494], ["Nb", 0.8181, 0.7497, 0.7711], ["Nb", 0.0688, 0.5966, 0.7744], ["O", 0.0304, 0.1363, 0.3373], ["O", 0.5511, 0.0675, 0.5335], ["O", 0.5119, 0.8302, 0.4763], ["Nb", 0.9862, 0.204, 0.839], ["Y", 0.7566, 0.6438, 0.3425], ["O", 0.9896, 0.5285, 0.9021], ["O", 0.854, 0.2305, 0.9148], ["O", 0.9109, 0.6259, 0.7108], ["O", 0.508, 0.8747, 0.1225], ["Nb", 0.2204, 0.8173, 0.38], ["O", 0.8515, 0.0365, 0.2173], ["Y", 0.9134, 0.6174, 0.0632], ["Nb", 0.5247, 0.4374, 0.2521], ["O", 0.2005, 0.543, 0.8721], ["O", 0.1948, 0.6681, 0.6872], ["O", 0.9078, 0.5595, 0.2593], ["O", 0.4948, 0.047, 0.3127], ["O", 0.2075, 0.1892, 0.5033], ["O", 0.6829, 0.4885, 0.8345], ["O", 0.1406, 0.1728, 0.7313], ["Nb", 0.1204, 0.4438, 0.9896], ["O", 0.9195, 0.2585, 0.7105], ["O", 0.6851, 0.6996, 0.7163], ["Y", 0.6079, 0.535, 0.66], ["O", 0.5678, 0.3423, 0.6867], ["O", 0.8795, 0.292, 0.2602], ["O", 0.7084, 0.1855, 0.3743], ["O", 0.6039, 0.0746, 0.9455], ["Nb", 0.1726, 0.7587, 0.1234], ["O", 0.2597, 0.4357, 0.0575], ["O", 0.0561, 0.4849, 0.6626], ["O", 0.0913, 0.3034, 0.9176], ["O", 0.5073, 0.2814, 0.2784], ["Nb", 0.0984, 0.9097, 0.8633], ["O", 0.1724, 0.8875, 0.002], ["O", 0.7759, 0.4375, 0.6281], ["O", 0.4764, 0.2591, 0.5067], ["Nb", 0.9116, 0.4999, 0.5741], ["O", 0.8714, 0.6199, 0.4896], ["O", 0.8832, 0.8356, 0.6156], ["Nb", 0.6431, 0.4922, 0.9867], ["O", 0.3184, 0.7175, 0.0875], ["O", 0.0589, 0.0051, 0.5728], ["Y", 0.3671, 0.5728, 0.9929], ["O", 0.5959, 0.8516, 0.9069], ["O", 0.0046, 0.0385, 0.8712], ["O", 0.1056, 0.6343, 0.0555], ["O", 0.4329, 0.5227, 0.3469], ["O", 0.2958, 0.9371, 0.4862], ["O", 0.6272, 0.6112, 0.4847], ["Nb", 0.6475, 0.9778, 0.8151], ["O", 0.5514, 0.9412, 0.7023], ["O", 0.9822, 0.8127, 0.1244], ["O", 0.4287, 0.6092, 0.8181], ["O", 0.7642, 0.726, 0.1637], ["O", 0.605, 0.3232, 0.9575], ["Nb", 0.3533, 0.6695, 0.6935], ["Nb", 0.4427, 0.9365, 0.5661], ["Nb", 0.9478, 0.9077, 0.5005], ["O", 0.8146, 0.7116, 0.9233], ["O", 0.6675, 0.4764, 0.2855], ["Nb", 0.5512, 0.1672, 0.3917], ["O", 0.3263, 0.7135, 0.4267], ["O", 0.1533, 0.7068, 0.2731], ["Nb", 0.6244, 0.8023, 0.0561], ["O", 0.8625, 0.0432, 0.4595], ["Nb", 0.8614, 0.1394, 0.3303], ["O", 0.4996, 0.4632, 0.0934], ["Nb", 0.4937, 0.6679, 0.4153], ["O", 0.5708, 0.7028, 0.2882], ["O", 0.3655, 0.0858, 0.6408], ["Nb", 0.1684, 0.2115, 0.3514], ["O", 0.0299, 0.7704, 0.8232], ["O", 0.9577, 0.4124, 0.4447], ["O", 0.1316, 0.3608, 0.3024], ["O", 0.4302, 0.2065, 0.8104], ["O", 0.7909, 0.9197, 0.7946], ["O", 0.7742, 0.4875, 0.0592], ["Y", 0.3813, 0.0117, 0.1763], ["O", 0.1994, 0.949, 0.7532], ["O", 0.5794, 0.6428, 0.0116], ["O", 0.2455, 0.8971, 0.2402], ["Nb", 0.5078, 0.1966, 0.6575], ["Y", 0.7448, 0.3074, 0.7764], ["Nb", 0.8517, 0.8671, 0.1888], ["O", 0.6482, 0.1427, 0.7334], ["O", 0.2698, 0.1435, 0.2612], ["O", 0.4074, 0.1565, 0.0593], ["O", 0.0156, 0.4358, 0.1142], ["O", 0.3848, 0.8208, 0.6732]]}, "structure_after_r2scan": {"lattice_angstrom": [[11.903, -0.075, -0.249], [-0.075, 11.577, 0.089], [-0.249, 0.089, 11.591]], "sites_fractional": [["O", 0.0756, 0.8188, 0.4589], ["Nb", 0.5234, 0.1981, 0.955], ["Nb", 0.2083, 0.0854, 0.6268], ["Nb", 0.9653, 0.4096, 0.2774], ["O", 0.6976, 0.9173, 0.1512], ["O", 0.4417, 0.5875, 0.5759], ["O", 0.8641, 0.8323, 0.3492], ["Nb", 0.819, 0.7527, 0.7576], ["Nb", 0.0732, 0.5986, 0.7745], ["O", 0.0189, 0.1665, 0.3325], ["O", 0.56, 0.0523, 0.5345], ["O", 0.5098, 0.8287, 0.4828], ["Nb", 0.9969, 0.2071, 0.8353], ["Y", 0.7564, 0.6361, 0.3338], ["O", 0.9914, 0.5244, 0.8969], ["O", 0.8727, 0.2238, 0.9172], ["O", 0.9195, 0.6329, 0.7048], ["O", 0.4657, 0.8853, 0.1097], ["Nb", 0.2157, 0.8144, 0.3888], ["O", 0.8765, 0.0356, 0.1938], ["Y", 0.9096, 0.6174, 0.0574], ["Nb", 0.5189, 0.4295, 0.2419], ["O", 0.1995, 0.5465, 0.8844], ["O", 0.2043, 0.6537, 0.6815], ["O", 0.9087, 0.555, 0.2595], ["O", 0.446, 0.0444, 0.3192], ["O", 0.2193, 0.1834, 0.4878], ["O", 0.6782, 0.5037, 0.8316], ["O", 0.1532, 0.1838, 0.7225], ["Nb", 0.1178, 0.4447, 0.0005], ["O", 0.9252, 0.2729, 0.7104], ["O", 0.6858, 0.7033, 0.6993], ["Y", 0.6125, 0.5298, 0.6487], ["O", 0.5769, 0.3385, 0.6918], ["O", 0.852, 0.2943, 0.2509], ["O", 0.6917, 0.139, 0.3329], ["O", 0.6282, 0.0807, 0.9601], ["Nb", 0.1618, 0.7579, 0.1314], ["O", 0.2525, 0.4417, 0.0801], ["O", 0.0566, 0.484, 0.6613], ["O", 0.1021, 0.3025, 0.922], ["O", 0.4992, 0.2762, 0.2841], ["Nb", 0.1182, 0.9152, 0.8649], ["O", 0.1844, 0.9022, 0.0146], ["O", 0.7769, 0.4381, 0.6315], ["O", 0.5032, 0.2519, 0.5059], ["Nb", 0.9119, 0.4927, 0.5737], ["O", 0.8702, 0.6141, 0.4846], ["O", 0.8888, 0.8474, 0.618], ["Nb", 0.6343, 0.5017, 0.9814], ["O", 0.3035, 0.714, 0.0998], ["O", 0.0678, 0.0114, 0.5732], ["Y", 0.3612, 0.5727, 0.0013], ["O", 0.6179, 0.8521, 0.9372], ["O", 0.0178, 0.0373, 0.8574], ["O", 0.0968, 0.6292, 0.063], ["O", 0.4364, 0.5339, 0.3216], ["O", 0.2921, 0.9249, 0.5061], ["O", 0.6243, 0.6117, 0.4687], ["Nb", 0.6516, 0.9738, 0.8354], ["O", 0.534, 0.9608, 0.7298], ["O", 0.9794, 0.8142, 0.1192], ["O", 0.4261, 0.5847, 0.8211], ["O", 0.7723, 0.7196, 0.1558], ["O", 0.6225, 0.3271, 0.9535], ["Nb", 0.3598, 0.6516, 0.6908], ["Nb", 0.442, 0.9305, 0.5805], ["Nb", 0.9558, 0.9158, 0.5016], ["O", 0.8283, 0.7093, 0.9085], ["O", 0.6604, 0.4737, 0.2756], ["Nb", 0.5436, 0.1455, 0.3874], ["O", 0.3318, 0.7124, 0.4172], ["O", 0.1458, 0.7017, 0.2821], ["Nb", 0.592, 0.806, 0.0968], ["O", 0.8707, 0.047, 0.4452], ["Nb", 0.8507, 0.1372, 0.3075], ["O", 0.4938, 0.4449, 0.078], ["Nb", 0.4945, 0.6779, 0.4015], ["O", 0.5703, 0.7277, 0.2714], ["O", 0.3765, 0.0891, 0.6324], ["Nb", 0.1621, 0.2249, 0.3407], ["O", 0.0582, 0.7707, 0.8237], ["O", 0.9432, 0.4008, 0.4451], ["O", 0.1258, 0.3813, 0.3115], ["O", 0.4492, 0.196, 0.8128], ["O", 0.7879, 0.9203, 0.7944], ["O", 0.7644, 0.4951, 0.058], ["Y", 0.343, 0.0222, 0.1598], ["O", 0.2196, 0.9589, 0.7594], ["O", 0.5615, 0.6462, 0.0294], ["O", 0.227, 0.9018, 0.253], ["Nb", 0.5276, 0.1865, 0.6608], ["Y", 0.7536, 0.3128, 0.7871], ["Nb", 0.8512, 0.8633, 0.1926], ["O", 0.6685, 0.1425, 0.7385], ["O", 0.236, 0.1605, 0.2268], ["O", 0.4219, 0.1635, 0.0616], ["O", 0.0044, 0.4246, 0.1127], ["O", 0.3989, 0.8056, 0.6851]]}, "run_times": ["r²SCAN and HSE06 on the channel's crystal in our DFT code (4 atoms): 11 s on 16 vCPUs (Intel Xeon).", "melt and quench of the insulator on the channel with PET-MAD, 10 runs (276 atoms): 580 to 2,749 s each on 16 vCPUs (AMD EPYC, Intel Xeon).", "r²SCAN relaxation of the stack in our DFT code, 10 runs (366 atoms): 575 to 932 s each on 16 vCPUs (Intel Xeon).", "melt, quench and vibrations of the glass with PET-MAD, on its energy's gradient, 6 runs (99 atoms): 3,350 to 3,581 s each on 4 vCPUs (AMD EPYC).", "r²SCAN relaxation of the glass in our DFT code, 6 runs (99 atoms): 157 to 786 s each on 16 vCPUs (AMD EPYC, Intel Xeon).", "levels of the glass in our DFT code, once with HSE06 and twice with dielectric-dependent PBE0, 6 runs (99 atoms): 423 to 667 s each on 16 vCPUs (Intel Xeon)."]}